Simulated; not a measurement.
{"formula": "Cu3Si", "space_group": "I4/mmm", "property": "relaxed structure and formation energy", "method": {"name": "r²SCAN", "program": "dft", "known_error": "On alloys and other crystals with few anions or none in our tests, it missed measured formation enthalpies by 0.05 eV per atom and volumes by 1.5% on average. Its competing phases and elements may have used one too. Put on one zero, their energies agreed within 0.13 meV per atom in nine of ten, but about one magnetic run in fifty ended in another state."}, "notes": ["A learned potential took the relaxation's first steps, and DFT finished it. No distortion of lower symmetry was looked for, except any that an order of spins or orbitals brings, so the crystal may be unstable against one.", "The hull is built from a list of measured and predicted phases of these elements, in the same method. Most of those were relaxed by a learned potential and then loosely by DFT, which in a few left the potential's cell as it was.", "In our tests the cohesive energies of 22 transition metals missed by 0.4 eV per atom on average, and a compound carries its elements' errors in proportion.", "The states at the Fermi level are averaged over about 0.1 eV.", "A label such as Cu1 counts that element's sites, in the structure's order.", "The formation energy is relative to fcc Cu and diamond Si."], "structure": {"cell": {"a": 3.594, "c": 7.176}, "sites": [["Cu", "2a", 0, 0, 0], ["Cu", "4d", 0, 0.5, 0.25], ["Si", "2b", 0, 0, 0.5]], "relaxed_in": "r²SCAN", "before_relaxation": {"source": "a calculated one from the Alexandria database", "space_group": "I4/mmm", "cell": {"a": 3.654, "c": 7.217}, "sites": [["Cu", "2a", 0, 0, 0], ["Cu", "4d", 0, 0.5, 0.25], ["Si", "2b", 0, 0, 0.5]]}}, "values": {"formation_energy_eV_per_atom": -0.041, "energy_above_hull_meV_per_atom": 35, "cohesive_energy_eV_per_atom": 4.13, "band_gap_eV": 0.0, "states_at_fermi_level_per_eV_per_atom": 0.23, "unenhanced_sommerfeld_coefficient_mJ_per_K2_per_mol_of_atoms": 0.54, "density_g_per_cm3": 7.83, "volume_Å3_per_atom": 11.59, "magnetic_order": "none", "dimensions_of_bonding": 3, "is_polar": false, "nearest_neighbours_Å": {"Cu–Cu": 2.54, "Cu–Si": 2.54}, "neighbours": {"Cu1": "8 Cu at 2.54 Å and 4 Si at 2.54 Å [cuboctahedron]", "Cu2": "8 Cu at 2.54 Å and 4 Si at 2.54 Å [cuboctahedron]", "Si": "12 Cu at 2.54 Å [cuboctahedron]"}, "shortest_distances_of_other_pairs_Å": {"Si–Si": 3.59}, "lowest_mixture_of_other_formulas": [{"formula": "Cu4Si", "space_group": "P2_13", "share_of_atoms": 0.938, "formation_energy_eV_per_atom": -0.081, "structure_is_from": "our own calculations"}, {"formula": "Si", "share_of_atoms": 0.062}], "energy_above_that_mixture_meV_per_atom": 35}, "measured": ["Measured on Cu3Si (phase not stated): formation enthalpy -13.6 kJ/mol."], "notes_on_the_results": {"notes": ["Another structure of this formula, one built by analogy in space group Pmmn, lies 22 meV per atom below the crystal. That structure has a formation energy of −0.063 eV per atom and 11.6 Å³ per atom, and is listed with 8 atoms in its primitive cell. On its own mesh of k-points, that structure's gap is zero in r²SCAN.", "No lower state came from starting with parallel spins."]}, "run_times": {"relaxation_and_ground_state": ["The learned potential PET-MAD, first guess at the structure, which DFT may not use (4 atoms): 14 s on 4 vCPUs (Intel Xeon).", "r²SCAN single point, 4 runs (4 atoms): from 5 s (200 k-points, spin-polarised) to 7 s (800 k-points, spin-polarised, light settings) on 4 vCPUs, summing to 23 s.", "r²SCAN relaxation (4 atoms, 800 k-points, 5 steps): 12 s on 4 vCPUs (Intel Xeon).", "r²SCAN relaxation (4 atoms, 4,800 k-points, 6 steps): 8 s on 16 vCPUs (AMD EPYC).", "r²SCAN single point with band energies (4 atoms, 972 k-points, bands at 392 k-points): 11 s on 4 vCPUs (AMD EPYC).", "Together these used 6.1 vCPU-minutes."]}}